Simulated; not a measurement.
{"formula": "CsAuBr3", "space_group": "I4/mmm", "property": "relaxed structure and ground state", "method": {"name": "revPBE", "program": "dft", "in_general": "The crystal is relaxed with density functional theory in a plane-wave PAW code, using revPBE, a GGA functional, with spin. DFT starts from a learned potential's guess (PET-MAD or PET-OMat) where that lies near the starting structure, and from the starting structure too where the guess goes far. A few collinear magnetic orders are tried wherever a moment survives, and the relaxation keeps the starting symmetry unless such an order lowers it. All this is at 0 K, for perfectly ordered crystals, without zero-point energy, spin–orbit coupling, a Hubbard U or long-range dispersion forces."}, "structure": {"cell": {"a": 8.318, "c": 12.43}, "sites": [["Cs", "4d", 0, 0.5, 0.25], ["Au", "2a", 0, 0, 0], ["Au", "2b", 0, 0, 0.5], ["Br", "4e", 0, 0, 0.1967], ["Br", "8h", 0.2871, 0.2871, 0]], "relaxed_in": "revPBE", "starting_structure": "a calculated one from the Materials Project", "before_relaxation": {"space_group": "I4/mmm", "cell": {"a": 7.81, "c": 11.461}, "sites": [["Cs", "4d", 0, 0.5, 0.25], ["Au", "2a", 0, 0, 0], ["Au", "2b", 0, 0, 0.5], ["Br", "4e", 0, 0, 0.2131], ["Br", "8h", 0.2746, 0.2746, 0]]}}, "values": {"volume_Å3_per_atom": 43.0, "density_g_per_cm3": 4.4, "formation_energy_eV_per_atom": -0.911, "band_gap_eV": 1.17, "least_direct_gap_eV": 1.17, "magnetic_order": "none"}, "notes_on_the_results": {"notes": ["Relaxed CsAuBr₃: space group I4/mmm, 10 atoms in the primitive cell, 43.00 Å³ per atom, 4.40 g/cm³", "Neighbours: Cs has 12 Br (4 at 4.21 and 8 at 4.30 Å) [distorted CsBr₁₂ cuboctahedron]. Au1 has 6 Br (2 at 2.45 and 4 at 3.38 Å, the nearest two 180° apart). Au2 has 4 Br at 2.50 Å [AuBr₄ square]. Br1 has 1 Au at 2.45 Å and 4 Cs at 4.21 Å. Br2 has 2 Au at 2.50 and 3.38 Å (180° apart) and 4 Cs at 4.30 Å.", "Formation energy: −0.911 eV per atom, from bcc Cs (space group Im-3m), fcc Au (space group Fm-3m) and solid Br₂ (space group Cmce).", "Magnetism: no moments survive from a start with parallel spins.", "Band gap (revPBE): 1.17 eV, direct, at a point near k = (0.48, 0, 0). The conduction bands are as low at the zone-boundary point k = (0.5, 0, 0.5), to within 0.01 eV. Here k is in the reciprocal axes of the conventional cell."]}, "run_times": {"this_calculation": ["revPBE single point (10 atoms, 3×3×3 k-mesh, spin-polarised): 6 s on 4 vCPUs (AMD EPYC).", "revPBE relaxation, 3 runs (10 atoms): from 7 s (75 k-points, 2 steps) to 14 s (75 k-points, 7 steps) on 4 vCPUs (AMD EPYC), summing to 30 s.", "revPBE single point with band energies, 4 runs (10 atoms, 3×3×3 k-mesh): from 6 s (bands at 11 k-points) to 11 s (bands at 37 k-points) on 4 vCPUs (AMD EPYC), summing to 35 s.", "Together these used 4.7 vCPU-minutes."]}}